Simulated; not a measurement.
{"formula": "SrMgB2O5", "space_group": "P2_1/c", "property": "doping limits", "method": {"name": "r²SCAN supercells of the charged native defects, at one k-point, corrected for their size, and set against HSE06's band edges", "program": "VASP 6.6.1, with our DFT code for the band edges and the permittivity, and pydefect 0.10.1 for the correction", "known_error": "Where two crystals' limits differed by 0.75 eV or more, the one with the lower value had reached the higher measured carrier density in 26 of 26 p-type pairs, mostly against three oxides, and 36 of 47 n-type ones, and in wide gaps the limits can be too hopeful by 0.7 eV or more."}, "notes": ["A limit is the Fermi level at which the first of these native defects costs nothing, and says nothing of whether a dopant dissolves or is shallow.", "The remaining notes are on the crystal's structure and ground state.", "The gap in r²SCAN is typically 20 to 30% too narrow, by our tests."], "caution": "Some of these results are doubtful; see the notes after them.", "structure": {"cell": {"a": 6.466, "b": 5.333, "c": 12.036, "beta": 102.59}, "sites": [["Sr", "4e", 0.1852, 0.1097, 0.1905], ["Mg", "4e", 0.347, 0.5857, 0.3945], ["B", "4e", 0.183, 0.0904, 0.4325], ["B", "4e", 0.3558, 0.6334, 0.1172], ["O", "4e", 0.1281, 0.1817, 0.8845], ["O", "4e", 0.1514, 0.6226, 0.8699], ["O", "4e", 0.2849, 0.082, 0.5493], ["O", "4e", 0.3774, 0.6036, 0.2303], ["O", "4e", 0.3978, 0.6493, 0.5666]], "relaxed_in": "r²SCAN", "starting_structure": "a calculated one from the Materials Project"}, "values": {"host_band_gap_eV": 6.62, "p_type_limit_above_valence_band_eV": 0.83, "n_type_limit_below_conduction_band_eV": 1.14, "growth_for_these_limits": "the best for each doping", "are_only_lower_bounds": true}, "ground_state": {"method": "r²SCAN", "program": "our DFT code", "energy_above_hull_meV_per_atom": 0, "magnetic_order": "none"}, "notes_on_the_results": {"notes": ["The limits are from vacancies of Sr, Mg, B and O; the vacancy of a whole B₂O₅ ion; interstitial Sr, Mg, B and O; the antisites O on Sr, O on Mg, O on B, Sr on O, Mg on O, B on O, B on Mg and Mg on B. Of the sites of O, only three were calculated. Net charges are in brackets, with any spin. With its electrons paired, each is taken at its usual charges, or, if it has none, at growing charges of both signs, up to one that is too great for it, and beyond 4 only as far as its ions' full charges lead. Unpaired electrons are tried where one of those states has a level for them. A listed state needn't be the defect's stable one anywhere in the gap, and at a high charge may include carriers that the host traps beside it. No molecular ion was calculated as an interstitial. The supercell has 144 atoms, and its images lie 12.4 Å apart. There, at one mean-value k-point, away from Γ, VASP relaxed 152 defect structures with PBEsol, and then, with r²SCAN, each defect's best at each charge that it held. A relaxation stops, often at its first step in the second functional, once it is predicted to gain under 4 meV more in the first or 8 meV in the second, and that gain is counted. One that runs out of steps may have up to 50 meV left. The size correction (after Kumagai and Oba) uses a static permittivity of 6.9 to 9.0 by axis.", "Aligned by the mean electrostatic potential, HSE06's valence-band top lies 0.85 eV below r²SCAN's, and its conduction-band bottom 0.26 eV above r²SCAN's, whose gap is 5.51 eV with the supercell's settings. The chemical potentials are bounded by the crystal's competing phases, calculated in our DFT code with r²SCAN at 0 K, and by O₂ at 1000 K and 1 bar, with free energies from CODATA and the NIST-JANAF tables. Any lower form of its own formula is ignored.", "p-type limit: 0.83 eV, counted from the valence-band top into the gap. With the Fermi level there, interstitial B (3+) costs nothing. This is in the growth that favours p-type doping most, with chemical potentials, counted from the elements at 0 K, of −5.93 eV for Sr, −5.01 eV for Mg, −5.06 eV for B and −1.10 eV for O, in equilibrium with O₂ gas at 1000 K and 1 bar, solid Mg₂B₂O₅ from the Materials Project, solid SrB₄O₇ from the Materials Project and solid Sr₂Mg(BO₃)₂ from the Materials Project.", "In that growth, with the Fermi level at the valence-band top, the formation energies, in the order in which the donors would pin it, are −2.48 eV for interstitial B (3+), −1.46 eV for interstitial Mg (2+), −1.29 eV for the O vacancy (2+), −2.25 eV for the B₂O₅ vacancy (4+), −0.26 eV for B on Mg (+), −0.69 eV for Mg on O (4+), −0.28 eV for interstitial Sr (2+), −0.53 eV for Sr on O (4+), 0.77 eV for the B₂O₅ vacancy (3+, spin 1/2), 1.57 eV for B on O (4+, spin 1/2), 2.06 eV for Mg on O (3+, spin 1/2), 2.63 eV for Sr on O (3+, spin 1/2), 1.75 eV for interstitial B (2+, spin 1/2), 2.71 eV for B on O (3+), 3.90 eV for Mg on O (2+), 2.50 eV for the O vacancy (+, spin 1/2), 5.17 eV for Sr on O (2+), 7.00 eV for B on O (2+, spin 1/2), 3.89 eV for O on B (+), 3.95 eV for interstitial Mg (+, spin 1/2), 5.13 eV for interstitial Sr (+, spin 1/2), 5.17 eV for O on Mg (+, spin 1/2), 6.95 eV for O on Sr (+, spin 1/2), 8.90 eV for Mg on O (+, spin 1/2), 8.93 eV for B on O (+) and 10.15 eV for Sr on O (+, spin 1/2). For a lower form of Mg on O (4+) and B on O (5+) there is only a rough estimate from PBEsol, by which each would pin the Fermi level later. Interstitial B (3+) has 4 O at 1.45 to 1.53 Å, and one O atom has moved 1.1 Å towards it.", "n-type limit: 1.14 eV, counted from the conduction-band bottom into the gap. With the Fermi level there, interstitial O (2−) costs nothing. This is in the growth that favours n-type doping most, with chemical potentials, counted from the elements at 0 K, of −2.67 eV for Sr, −1.75 eV for Mg, −0.17 eV for B and −4.36 eV for O, in equilibrium with solid Mg₂B₂O₅ from the Materials Project, solid SrB₄O₇ from the Materials Project, solid Sr₂Mg(BO₃)₂ from the Materials Project and solid SrB₆ from the Materials Project.", "In that growth, with the Fermi level at the conduction-band bottom, the formation energies, in the order in which the acceptors would pin it, are −2.28 eV for interstitial O (2−), −2.22 eV for the Sr vacancy (2−), −1.90 eV for the Mg vacancy (2−), −2.64 eV for O on Sr (4−), −0.84 eV for the B vacancy (3−), 0.30 eV for O on Mg (3−, spin 1/2), 0.33 eV for O on Sr (3−, spin 1/2), 0.97 eV for B on O (3−), 1.32 eV for B on O (2−, spin 1/2), 0.86 eV for Mg on B (−), 2.01 eV for the B vacancy (2−, spin 1/2), 3.26 eV for O on B (3−), 4.83 eV for Mg on O (3−, spin 1/2), 1.64 eV for interstitial O (−, spin 1/2), 3.63 eV for O on Sr (2−), 3.78 eV for O on Mg (2−), 2.42 eV for B on O (−), 5.04 eV for Mg on O (2−), 2.68 eV for the Mg vacancy (−, spin 1/2), 2.74 eV for the Sr vacancy (−, spin 1/2), 6.28 eV for O on B (2−, spin 1/2), 8.19 eV for Sr on O (2−), 5.94 eV for Mg on O (−, spin 1/2), 8.19 eV for Sr on O (−, spin 1/2), 8.20 eV for O on Mg (−, spin 1/2) and 8.77 eV for O on B (−). For O on Sr (−), O on Mg (4−), O on B (5−), Sr on O (4−), a lower form of Mg on O (2−) and Mg on O (4−) there is only a rough estimate from PBEsol, by which each would pin the Fermi level later. Interstitial O (2−) has 2 B at 1.47 to 1.52 Å and 1 Mg at 2.07 Å.", "HSE06 often falls short in a gap this wide. DD-RSH-CAM, a hybrid whose exact exchange follows the crystal's screening in r²SCAN, puts the band edges 9.0 eV apart, by our DFT code and without spin–orbit coupling. In oxides that is often 0.5 eV or more too wide. With its edges in place of HSE06's, the same defects would give a p-type limit of 2.55 eV and an n-type limit of 1.78 eV. That can't be trusted across so large a difference, but the limits from HSE06 are probably too hopeful.", "O on Sr (2+), O on Mg (2+), O on B (3+), O on B (2+) and B on Mg (2+) are left out, since each doesn't hold that charge here, and takes electrons from the valence band or from distant atoms. Whether a defect holds a charge was tested only in PBEsol or r²SCAN, so a state that is left out might be held with the Fermi level between r²SCAN's band edge and HSE06's. The p-type limit lies beyond r²SCAN's own band edge, so such a state could pin the Fermi level sooner. One of the runs for O on Sr (4−) gave no usable energy, so a cheaper form may have been missed. A hole or an electron in a wide orbital that is made of a band's own states is taken to move with that band's edge from r²SCAN to HSE06. The formation energies above include that change, which is 0.85 eV for O on Sr (+, spin 1/2).", "A self-trapped hole in the perfect crystal, which isn't counted here, costs nothing with the Fermi level 1.12 eV above the valence-band top, so by this method it pins the Fermi level there first."]}, "run_times": {"this_property": ["Our DFT code, r²SCAN single point (36 atoms, 24 k-points): 11 s on 4 vCPUs (AMD EPYC).", "Our DFT code, HSE06 single point with band energies (36 atoms, 12 k-points, bands at 2 k-points): 89 s on 16 vCPUs (AMD EPYC).", "Our DFT code, r²SCAN single point with band energies (36 atoms, 60 k-points, bands at 4 k-points): 10 s on 16 vCPUs (AMD EPYC).", "Our DFT code, r²SCAN DFPT Γ-point phonons, permittivity and Born charges with their ground state (36 atoms, 24 k-points, further k-points of its own for the field's response): 1.8 min on 16 vCPUs (AMD EPYC).", "pydefect, finite-size charge corrections, 204 runs: 2 to 4 s each on 4 vCPUs, summing to 8.7 min.", "Our DFT code, r²SCAN DFPT permittivity and Born charges with their ground state (36 atoms, 24 k-points, further k-points of its own for the field's response): 32 s on 16 vCPUs (AMD EPYC).", "Our DFT code, RPA@r²SCAN dielectric matrix at one q-point with its ground state (36 atoms, 2 k-points, 1,690 empty bands, 150 eV screening cutoff): 56 s on 16 vCPUs (AMD EPYC).", "Our DFT code, DD-RSH-CAM single point (36 atoms, 12 k-points): 70 s on 16 vCPUs (AMD EPYC).", "Our DFT code, DD-RSH-CAM's screened stand-in single point with band energies (36 atoms, 12 k-points, bands at 2 k-points): 2.0 min on 16 vCPUs (AMD EPYC).", "Its runs, timed or not, include those on the perfect crystal, and any on an element, but not those behind its hull of competing phases."]}}